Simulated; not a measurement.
{"formula": "K2Ca3F8", "space_group": "C2/m", "property": "refractive index and optical absorption", "method": {"name": "r²SCAN by independent particles, moved to HSE06's gap, without excitons, local fields, phonons or spin–orbit coupling", "program": "dft", "known_error": "In our tests on 54 crystals with direct gaps over 1.2 eV, it missed the refractive index measured below the gap by 3% on average, while Abbe numbers were about a quarter too high, and absorption near the edge was often only half the measured."}, "notes": ["The onsets rest on HSE06's gap, which is too narrow in such halides, and leave out excitons, which lower a real edge and so take back part of that error. In our tests on five, that gap lay from 1.5 eV under the measured edge of absorption to 0.3 above it.", "The remaining notes are on the crystal's structure and ground state.", "The gap of a halide in r²SCAN is typically 25 to 35% too narrow, by our tests."], "values": {"refractive_index_at_long_wavelengths": 1.37, "electronic_permittivity": 1.87, "refractive_index_at_589_nm": 1.37, "refractive_index_at_589_nm_by_polarisation": {"perpendicular to the bc plane": 1.36, "along c": 1.38, "along b": 1.38}, "birefringence_at_long_wavelengths": 0.016, "birefringence_at_589_nm": 0.016, "abbe_number": 97, "onset_of_direct_absorption_at_1_per_μm_eV": 8.66, "onset_above_band_gap_eV": 0.13, "onset_of_direct_absorption_at_10_per_μm_eV": 9.39, "direct_absorption_at_589_nm_per_μm": 0, "efficiency_of_an_ideal_solar_cell_0.5_μm_thick_by_direct_absorption_percent": 0.0}, "structure": {"cell": {"a": 12.419, "b": 7.064, "c": 5.939, "beta": 111.14}, "sites": [["K", "4i", 0.2816, 0, 0.8469], ["Ca", "2a", 0, 0, 0], ["Ca", "4h", 0, 0.259, 0.5], ["F", "4i", 0.0931, 0, 0.4103], ["F", "4i", 0.3984, 0, 0.5584], ["F", "8j", 0.1051, 0.2145, 0.8909]], "relaxed_in": "r²SCAN", "starting_structure": "a calculated one from the Alexandria database"}, "ground_state": {"method": "r²SCAN", "program": "dft", "energy_above_hull_meV_per_atom": 69, "magnetic_order": "none"}, "notes_on_the_results": {"notes": ["Every transition is moved up by 1.32 eV, which makes the least direct gap 8.60 eV, as in HSE06. The band gap in HSE06 is 8.53 eV, and without phonons nothing is absorbed between the two.", "The transition across r²SCAN's least direct gap, at Γ, is weak: its Kane energy 2|p|²/m is 0.81 eV, as a mean over polarisations. The first transition at that point whose mean Kane energy is 1 eV or more lies 0.06 eV higher.", "Some polarisation reaches 1 per μm at 8.61 eV, and at 8.75 eV all of them do, a spread of 0.14 eV. The first polarisation lies at 7° from a and the last nearly perpendicular to the ab plane, 89° apart.", "Up to 16 eV, the mean ε₂, smoothed by 0.1 eV, has a peak of 2.3 at 14.1 eV."]}, "run_times": {"this_property": ["HSE06 single point with band energies (13 atoms, 30 k-points, bands at 5 k-points): 19 s on 16 vCPUs (Intel Xeon).", "r²SCAN single point with independent-particle optics (13 atoms, 72 k-points, 36-point k-mesh for the optics, 123 bands, k·p interpolation between the k-points): 83 s on 4 vCPUs (Intel Xeon).", "r²SCAN single point with independent-particle optics (13 atoms, 72 k-points, 1 k-point for the optics, 50 empty bands): 23 s on 4 vCPUs (Intel Xeon).", "Together these used 12 vCPU-minutes."]}}